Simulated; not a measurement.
{"formula": "LiPmGeO4", "space_group": "Pbcn", "property": "band gap", "method": {"name": "HSE06, without phonons or spin–orbit coupling", "program": "our DFT code"}, "notes": ["Real 4f levels can lie within the gap, and absorb light below it.", "The remaining notes are on the crystal's structure and ground state.", "Pm is calculated as trivalent, with its 4f electrons held in the core, so their moment and levels are left out. Its PAW file is pslibrary's, regenerated with an added f projector that was set by agreement with VASP."], "structure": {"cell": {"a": 5.088, "b": 11.85, "c": 5.375}, "sites": [["Li", "4c", 0, 0.2334, 0.25], ["Pm", "4c", 0, 0.8869, 0.25], ["Ge", "4c", 0, 0.6102, 0.25], ["O", "8d", 0.1765, 0.2972, 0.5469], ["O", "8d", 0.2495, 0.0424, 0.4158]], "relaxed_in": "r²SCAN", "starting_structure": "a guess, made by putting other elements into another crystal's structure, and relaxing or resizing it with learned potentials"}, "values": {"band_gap_eV": 6.12, "gap_type": "direct", "valence_top_at": "Γ", "conduction_bottom_at": "Γ", "least_direct_gap_eV": 6.12}, "ground_state": {"method": "r²SCAN", "program": "our DFT code", "energy_above_hull_meV_per_atom": 0, "band_gap_eV": 5.04, "magnetic_order_without_4f_moments": "none"}, "notes_on_the_results": {"on_the_method": {"known_error": "In our tests on 19 crystals other than halides to which it gave over 6 eV, HSE06 missed the measured gap, mostly an edge of absorption, by 0.65 eV on average, and was usually too narrow."}}, "run_times": {"this_property": ["Our DFT code, HSE06 single point with band energies (28 atoms, 18 k-points, bands at 6 k-points): 4.1 min on 16 vCPUs (Intel Xeon)."]}}